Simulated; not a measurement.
{"formula": "Mg3CuAu4", "space_group": "P4/mmm", "property": "optical response and colour of a metal", "method": {"name": "r²SCAN", "program": "dft", "known_error": "In our tests on 21 metals, its reflectance near 633 nm missed the measured one by 4 percentage points in the median, but by 19 to 28 in copper, TiN and AuAl₂, and in an earlier test by 38 in VN."}, "notes": ["The spectrum is that of independent particles, without local fields or spin–orbit coupling. The free electrons' damping isn't calculated, but taken as 0.1 eV. The transitions between bands are smeared by 0.1 eV, and their lifetimes, which would smooth peaks and dips, are left out.", "A reflectance is a flat surface's at normal incidence, and the colour is that of its mirror reflection in daylight. They and ε are means over polarisations. The film is free-standing and has that mean ε, and the sunlight is AM1.5G. The sphere is far smaller than the wavelength, and a value for a range is a mean over photon energy.", "r²SCAN puts the filled d bands of Au too high, so any transitions from them begin too low, in a true metal by some tenths of an eV.", "The lowest plasmon is taken as the first energy at which ε₁ rises through zero with an ε₂ under 2, or under 5 if that zero is sharp."], "values": {"unscreened_plasma_energy_of_free_electrons_eV": 7.88, "least_unscreened_plasma_energy_over_polarisations_eV": 7.42, "polarisation_of_plasmon_and_onset": "none, as they are those of the mean ε", "lowest_plasmon_eV": null, "interband_onset_eV": null, "reflectance_percent": {"450 nm": 79, "550 nm": 84, "633 nm": 85, "650 nm": 85}, "permittivity_at_633_nm": {"ε1": -25, "ε2": 12}, "interband_ε2": {"0.5 eV": 96, "0.75 eV": 34, "1 eV": 29, "1.25 eV": 27, "1.5 eV": 20, "2 eV": 10, "3 eV": 4.4, "5 eV": 3.0}, "plasmonic_quality_−ε1/ε2_at_633_nm": 2.1, "colour_CIELAB": {"L*": 93, "a*": 0, "b*": 4, "C*": 4}, "sunlight_absorbed_by_an_opaque_piece_percent": 16, "daylight_through_a_10_nm_film_percent": 29, "width_of_hyperbolic_range_eV": 0.0, "absorption_of_a_small_sphere_in_water_um2_per_um3": {"400 to 700 nm": 14, "700 to 1350 nm": 2.0}, "mean_interband_ε2_from_800_to_2500_nm": 34}, "structure": {"cell": {"a": 3.242, "c": 12.693}, "sites": [["Mg", "1a", 0, 0, 0], ["Mg", "2g", 0, 0, 0.2621], ["Cu", "1b", 0, 0, 0.5], ["Au", "2h", 0.5, 0.5, 0.1311], ["Au", "2h", 0.5, 0.5, 0.3866]], "relaxed_in": "r²SCAN", "starting_structure": "a calculated one from the Alexandria database"}, "ground_state": {"method": "r²SCAN", "program": "dft", "energy_above_hull_meV_per_atom": 13, "magnetic_order": "none"}, "notes_on_the_results": {"notes": ["The free electrons' plasma energy is 7.88 eV (8.1 across c and 7.4 along c). The mean ε₁ first rises through zero at 7.51 eV, but with an ε₂ of 2.4 that is too damped to count as a plasmon. With such a loss a zero counts only if its width is under a fifth of its energy, and this one's width is 5.97 eV. The mean ε has no plasmon up to 20 eV.", "Up to 8 eV, the mean ε₂ of the transitions between bands has a local peak of 3.8 at 5.7 eV. It is already over 1 at 0.3 eV, the lowest energy that is looked at, so no onset is given.", "At 633 nm, depending on the polarisation, it reflects 83% across c and 88% along c, a contrast of 5 points.", "Between 0.5 and 5 eV, a small sphere of it in water absorbs with its most prominent peak at 4.15 eV, where its cross-section for each volume is 155 μm² per μm³ and ε is −3.0 + 2.6i. The sphere's plasmon needs ε₁ near −3.5 and a small ε₂.", "From 7.46 eV to 7.54 eV, ε₁ is negative for one polarisation and positive for another. But to count as hyperbolic it has to be larger in size than ε₂ in both, and no such range is 0.05 eV wide. Within that stretch it comes nearest at 7.50 eV, where ε is −0.03 + 2.3i across c and 0.04 + 2.4i along c."]}, "run_times": {"this_property": ["r²SCAN single point with independent-particle optics (8 atoms, 484 k-points, 41 empty bands, k·p interpolation between the k-points): 18 min on 4 vCPUs (AMD EPYC)."]}}